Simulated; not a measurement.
{"formula": "Y2IrIn8", "space_group": "P4/mmm", "property": "plasma frequency and Fermi velocity", "method": {"name": "r²SCAN", "program": "The DFT code and BoltzTraP2 26.3.1", "known_error": "In our tests on 28 metals, its plasma frequencies missed the measured ones by 13% in the median and were mostly too high, most of all in the magnets Fe and FeSn, at 1.7 and 2.6 times the measured."}, "notes": ["BoltzTraP2 interpolated the bands from 528 irreducible k-points. The sums over the Fermi surface are at 300 K, without spin–orbit coupling. The plasma frequency is Drude's, unscreened. All electrons are taken to have one mean free path λ, which isn't calculated. Correlations that make electrons heavier are left out."], "structure": {"cell": {"a": 4.624, "c": 12.094}, "sites": [["Y", "2g", 0, 0, 0.308], ["Ir", "1a", 0, 0, 0], ["In", "2e", 0, 0.5, 0.5], ["In", "2h", 0.5, 0.5, 0.3074], ["In", "4i", 0, 0.5, 0.1229]], "relaxed_in": "r²SCAN", "starting_structure": "a calculated one, made by putting other elements into a structure from the Materials Project or the Crystallography Open Database and relaxing it with the learned potential PET-OMat"}, "values": {"plasma_frequency_eV": 4.77, "rms_fermi_velocity_1e5_m_per_s": 7.64, "resistivity_times_mean_free_path_1e-16_ohm_m2": 17.4, "lowest_plasma_frequency_eV": 3.52, "highest_plasma_frequency_eV": 5.29, "resistivity_times_mean_free_path_along_best_axis_1e-16_ohm_m2": 14.5, "resistivity_times_mean_free_path_along_worst_axis_1e-16_ohm_m2": 28.7}, "ground_state": {"method": "r²SCAN", "program": "dft", "energy_above_hull_meV_per_atom": 0, "magnetic_order": "none"}, "notes_on_the_results": {"notes": ["The plasma frequency is 5.29 eV in the ab plane and 3.52 along c, with a root mean square of 4.77. On their own k-mesh, these sums have 0.35 states per eV and atom at the Fermi level.", "The resistivity times λ is 14.5 × 10⁻¹⁶ Ω m² in the ab plane and 28.7 along c, with a harmonic mean of 17.4."]}, "run_times": {"this_property": ["r²SCAN single point with band energies (11 atoms, 196 k-points, bands at 40 k-points): 16 s on 4 vCPUs (AMD EPYC).", "r²SCAN single point with band energies, 6 runs (11 atoms, 196 k-points): from 8 s (bands at 92 k-points) to 21 s (bands at 528 k-points) on 16 vCPUs (AMD EPYC), summing to 98 s.", "BoltzTraP2, band interpolation and Boltzmann transport, 4 runs (11 atoms, 6 bands): from 5 s (216 irreducible k-points) to 7 s (40 irreducible k-points) on 4 vCPUs, summing to 24 s.", "Together these used 29 vCPU-minutes."]}}